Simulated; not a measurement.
{"material": "amorphous Nb₅₃Ta₄₇ oxide", "nominal_atomic_percent": {"Nb": 15.14, "O": 71.43, "Ta": 13.43}, "how_its_cells_were_made": "The learned potential PET-MAD-S 1.6 cooled 6 melts of about 98 atoms (starting temperature 4100 to 4500 K) at 90 to 99 K/ps, with its pressure corrected to DFT's, to 45% of their starting temperature, and then to 300 K in a few ps. VASP, in r²SCAN+rVV10 without spin, then relaxed each glass's atoms and volume at 0 K. Springs kept the hot anions from pairing. So fast a quench leaves more disorder than a real glass has, and the composition may really crystallise or unmix.", "cell": "Number 3 of 6. One cell's values scatter about the glass's.", "atoms_in_the_cell": {"Nb": 15, "O": 70, "Ta": 13}, "structure": {"method": "A learned potential's quench, last relaxed in r²SCAN+rVV10 by our DFT code.", "cubic_cell_side_angstrom": 11.464, "positions_angstrom": {"Nb": [[9.37, 11.42, 1.09], [9.16, 4.84, 2.46], [5.51, 3.0, 5.84], [1.37, 3.76, 2.17], [11.28, 9.77, 2.86], [3.1, 6.07, 7.87], [2.76, 5.13, 11.19], [8.53, 9.11, 5.23], [0.39, 1.14, 4.07], [1.18, 2.13, 10.27], [7.65, 5.97, 6.29], [1.07, 10.27, 11.35], [6.97, 11.42, 7.74], [0.18, 7.62, 8.74], [3.79, 7.96, 10.42]], "O": [[1.82, 4.01, 9.99], [7.23, 8.81, 3.85], [2.84, 4.34, 7.31], [1.21, 5.62, 0.96], [2.05, 7.1, 4.88], [10.5, 2.3, 4.7], [9.11, 4.52, 4.27], [0.75, 10.77, 4.23], [0.43, 3.5, 6.78], [6.89, 6.34, 4.63], [3.8, 2.18, 6.08], [8.06, 0.4, 2.63], [1.67, 2.13, 3.12], [2.9, 9.43, 10.98], [1.3, 1.3, 5.74], [10.79, 11.12, 11.32], [11.33, 5.48, 5.22], [1.3, 10.51, 1.7], [1.29, 6.52, 7.4], [6.56, 8.14, 1.28], [4.58, 4.42, 4.89], [9.5, 7.51, 5.44], [10.69, 0.49, 2.45], [1.86, 0.44, 10.77], [0.12, 8.21, 3.81], [3.17, 3.93, 0.97], [5.72, 8.23, 10.34], [2.23, 6.93, 9.65], [9.15, 7.54, 11.4], [0.46, 9.13, 9.74], [4.25, 7.78, 8.45], [7.23, 7.97, 6.61], [4.24, 5.35, 9.59], [3.75, 6.74, 0.36], [6.44, 6.09, 7.93], [7.49, 2.93, 9.39], [9.79, 10.03, 4.33], [5.74, 9.92, 7.77], [6.13, 2.17, 4.17], [8.05, 3.26, 2.02], [11.41, 8.45, 6.99], [9.77, 5.11, 0.43], [6.98, 4.21, 6.08], [9.35, 2.62, 7.05], [9.25, 5.19, 6.85], [2.22, 1.8, 8.58], [4.63, 6.93, 3.24], [11.0, 1.79, 9.5], [5.48, 3.31, 10.73], [8.05, 10.49, 6.49], [5.86, 1.43, 1.1], [9.8, 4.12, 9.33], [11.08, 4.0, 2.55], [7.46, 5.55, 10.16], [11.31, 6.41, 10.38], [0.85, 2.69, 0.55], [3.99, 6.5, 6.3], [0.26, 8.49, 0.96], [7.59, 5.92, 2.23], [9.62, 9.69, 1.84], [6.05, 0.47, 9.59], [7.92, 10.33, 0.08], [6.38, 1.32, 6.74], [7.76, 8.67, 9.23], [8.54, 0.53, 8.7], [5.37, 3.55, 7.82], [8.41, 1.41, 11.45], [2.34, 4.85, 3.45], [9.82, 7.01, 8.66], [10.22, 6.5, 2.48]], "Ta": [[6.22, 8.17, 8.24], [11.07, 6.76, 0.84], [7.6, 8.59, 11.19], [6.61, 1.72, 10.78], [2.13, 2.55, 6.92], [9.27, 2.29, 8.81], [10.31, 3.9, 5.81], [3.53, 5.95, 4.44], [6.51, 7.27, 2.98], [6.98, 1.85, 2.55], [0.23, 7.26, 5.48], [5.99, 4.46, 9.27], [9.34, 5.73, 10.08]]}}, "density": {"method": "The volume that VASP's r²SCAN+rVV10 gave after the learned potential's quench.", "known_error": "It was 4% from the measured density (root mean square) in 45 oxide glasses and dense films.", "g_per_cm3": 5.36}, "thermal_conductivity": {"method": "Calculated by the harmonic theory of Allen and Feldman, in r²SCAN+rVV10 without spin, by our plane-wave PAW DFT code. That relaxed the cell's atoms again at its volume, to 0.003 eV/Å, and found its force constants by perturbation theory, at 500 eV and Γ. They were interpolated to 4×4×4 wavevectors, with the long-ranged forces of the Born charges. A mode's diffusivity sums its couplings to the others by the heat flux, and we gave that sum's delta function a Gaussian's standard deviation of 1.1 meV, which is four spacings of the lower half of the modes. The modes have Bose–Einstein statistics, and the structure is frozen at every temperature. Anharmonicity, the long free paths of sound waves, any electrons' heat and a film's interfaces are left out.", "known_error": "It usually reads low, and it failed its check on films. For about 55 bulk oxide glasses at room temperature, it gave a median 0.8 of the measured value, and 0.65 to 1.1 for eight in ten. About a quarter of those were measured as diffusivities, which we multiplied by our own heat capacities. For 19 oxide and nitride films the median was 0.8 too, but that range was 0.5 to 1.6, and it predicted the changes between one laboratory's films no better than assuming none. In–Zn and In–Ga–Zn oxides read 0.45 to 0.75, and no oxide of Hf or Zr could be checked. Other temperatures are nearly unchecked, and the cold values can be much lower still, as Si₃N₄'s was at 100 K.", "at_300_k_w_per_m_k": 0.625, "along_x_y_and_z_at_300_k_w_per_m_k": [0.593, 0.604, 0.679], "by_temperature_w_per_m_k": {"100 K": 0.332, "150 K": 0.446, "200 K": 0.526, "250 K": 0.583, "300 K": 0.625, "400 K": 0.68, "500 K": 0.712, "600 K": 0.732}}, "dielectric_response": {"method": "Perturbation theory in r²SCAN+rVV10 by our DFT code, on a shifted 2×2×2 mesh, with the ions' part from the harmonic modes at Γ. One soft mode can dominate that part in a cell.", "known_error": "These weren't themselves checked against measurements. In 356 oxide cells both constants were a median 2% above those of a method in VASP, whose static constant erred by about 25% against measured oxides. That one was 1.6 to 1.8 times too high for five of nine films with much La or Zr, and only 0.4 to 0.6 of the four highest measured constants, those of Nb₂O₅, SrTa₂O₆, LaLuO₃ and a bismuth borate.", "electronic_dielectric_constant": 4.18, "static_dielectric_constant": 21.7, "mean_born_charges_e": {"Nb": 6.32, "O": -2.48, "Ta": 6.08}}, "run_times": ["r²SCAN+rVV10 relaxation, perturbation theory with a field and Allen–Feldman sums in our DFT code (98 atoms): 587 s on 16 vCPUs (AMD EPYC)."]}